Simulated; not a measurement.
{"material": "amorphous SiO₂/largely crystalline HfO₂ with an oxide layer of 50% B and 50% Y", "family": "dipole layers between amorphous silica and largely crystalline hafnia", "design": {"dopant": "B", "codopant": "Y", "share": 50}, "added_cations_1e14_per_cm2": {"B": 3.63, "Y": 3.63}, "method": "Learned potentials made this structure. NEP89 quenched the two films, and PET-MAD relaxed them, and then, with every mass set to 25 u, melted the middle of the stack at 5000 K, held it at 3200 K for 4.5 ps, cooled it to 1400 K in 9 ps and then to 100 K, and relaxed it. r²SCAN at 500 eV (PAW, Γ point, dipole correction) then relaxed it for up to 12 steps, towards 0.12 eV/Å. Atoms tagged 0 stayed where the potentials put them, and those tagged 2 moved as one body. The undoped stacks' and crystalline oxides' values were calculated beforehand in the DFT code, with the same PAW files. A threshold shift is the vacuum step of a blank, which is the same stack with a layer of HfO₂, less this stack's.", "check_against_measurements": "This method missed its check: for six elements, differences between mean shifts were 0.32 V off, where 0.25 was allowed and predicting no change gives 0.44. That supports a large change's direction, and not its size. The other quantities are unchecked. No measured shift was compared for B. Measured with Y alone, in other stacks: −0.14 V for 0.1 nm of its oxide, and −0.22 V for 0.7 nm (Zheng et al., IEEE Transactions on Electron Devices, 2022).", "limits": "There is no silicon channel, gate metal or fixed charge, and the layer was put at the interface by hand. The potentials have no explicit long-range electrostatics. PET-MAD's energies favour large dipoles more than r²SCAN's do, so it probably exaggerates differences between layers. The slab's free faces can set its gap. The melt's height is fixed by an assumed volume for each oxide, which the added thickness mostly repeats.", "note": "This is one small glass. Its step scatters from glass to glass by 0.6 to 1.2 V, depending on the layer, so only the mean of many is a prediction. A state's shares are as the DFT code divides it among the atoms, and another division would give other shares.", "zero_of_the_shifts": "The blank only adds HfO₂ to HfO₂, which should shift nothing, yet its vacuum step lies 0.26 ± 0.05 V from that of the stack with no layer, for an unknown cause. So the zero of these shifts is unsure by about that much, and those from the blank were mostly more negative than the measured ones. This layer's mean shift is negative from the blank and positive from the stack with no layer, so the calculation doesn't show which way it moves a threshold.", "threshold_shift_of_all_cells_V": {"mean": -0.194, "standard_error": 0.08, "cells": 128, "mean_from_the_stack_with_no_layer": 0.071}, "r2SCAN": {"vacuum_step_hafnia_less_silica_eV": -0.835, "slab_gap_eV": 4.536, "highest_filled_state_shares": {"O": 0.95, "Si": 0.0, "Hf": 0.05, "B": 0.0, "Y": 0.0}, "lowest_empty_state_shares": {"O": 0.49, "Si": 0.04, "Hf": 0.4, "B": 0.01, "Y": 0.05}, "threshold_shift_V": -1.109, "largest_force_left_eV_per_angstrom": 0.487, "dopants": {"B": {"effective_coordination_number": 3.18, "oxygen_bond_angstrom": 1.397, "share_of_its_oxygens_on_Si": 0.23, "share_of_its_oxygens_on_Hf": 0.62}, "Y": {"effective_coordination_number": 5.34, "oxygen_bond_angstrom": 2.244, "share_of_its_oxygens_on_Si": 0.5, "share_of_its_oxygens_on_Hf": 0.56}}, "Si_O_Si_bridges": 43, "oxygens_on_one_Si": 10, "O_O_bonds": 0}, "structure_from_the_learned_potentials": {"cell_angstrom": [10.5, 10.5, 29.0], "elements": "O O O O O Si Si O Si Si Si Si O O O O O O Si O O O Si O Si Si O Si Si O O O O O O Si O O O O Si O O O O Si Si Si O O O Si Si Si O O O O O O O Si O O O Si O O Si Si O O Hf Hf O Hf Hf O Hf O O O O O Hf O O O O Hf O O Hf Hf Hf Hf Hf O Hf O O Hf Hf O O O O O O O O Hf O O Hf O Hf O O O O O Hf O O Hf O O O O O Hf O O O O Hf O Hf O O O Hf O B O Y O O O Y Y O O O O B O O B B O Y O", "tags": "11100010101011010011110001001100010111001110101101010011110111000111000021212112221112111112212111112221211122222222222121111112212221112112122211111111111111111111", "positions_angstrom": [[7.816, 0.522, 10.21], [1.53, 8.107, 10.11], [0.19, 8.515, 12.534], [3.056, 2.138, 5.316], [9.836, 2.84, 7.609], [6.588, 8.017, 8.566], [0.169, 8.236, 10.938], [6.633, 6.939, 7.362], [2.97, 8.293, 9.432], [5.746, 5.693, 6.874], [5.571, 3.119, 11.386], [9.728, 3.36, 6.055], [9.741, 9.319, 10.228], [5.683, 4.754, 11.396], [7.892, 8.933, 8.411], [9.402, 2.014, 11.797], [4.562, 0.267, 6.484], [6.863, 2.815, 7.549], [6.184, 6.347, 11.41], [1.529, 2.46, 11.722], [6.819, 2.239, 12.039], [6.364, 7.169, 9.967], [1.737, 2.535, 6.15], [1.404, 1.349, 7.226], [3.181, 6.99, 6.729], [0.454, 5.467, 10.188], [0.522, 5.616, 8.558], [4.098, 9.515, 7.35], [8.383, 10.039, 14.319], [5.462, 9.837, 12.665], [2.936, 9.624, 8.502], [5.341, 8.984, 8.24], [10.031, 4.957, 6.18], [10.226, 4.06, 10.492], [1.696, 6.51, 6.328], [0.145, 2.571, 10.953], [3.944, 8.645, 10.672], [3.19, 8.914, 13.3], [3.284, 7.019, 8.364], [5.412, 4.876, 8.235], [5.491, 10.293, 14.252], [0.485, 1.626, 9.706], [2.714, 6.471, 13.554], [1.871, 3.975, 6.919], [4.213, 2.544, 12.061], [6.883, 3.196, 5.954], [1.933, 5.348, 12.822], [2.752, 2.537, 12.753], [3.531, 8.483, 6.228], [2.578, 3.989, 13.421], [0.426, 2.668, 5.194], [4.38, 8.651, 12.232], [5.512, 3.273, 8.349], [0.095, 1.511, 8.182], [10.046, 6.706, 10.794], [7.584, 6.324, 12.146], [1.793, 5.436, 11.169], [8.97, 5.222, 14.719], [6.562, 4.777, 5.825], [5.2, 8.961, 15.136], [8.301, 10.437, 12.734], [8.704, 10.049, 9.24], [9.449, 0.382, 8.084], [4.343, 6.039, 6.149], [8.344, 2.953, 5.347], [8.02, 1.166, 11.694], [5.528, 2.705, 9.832], [5.138, 7.198, 12.352], [0.892, 5.282, 7.02], [4.426, 1.811, 6.107], [4.299, 2.592, 7.53], [5.72, 2.302, 5.259], [7.398, 1.779, 23.376], [0.351, 2.965, 19.618], [2.145, 0.635, 23.795], [0.578, 8.583, 19.55], [3.898, 1.786, 23.375], [5.517, 9.378, 20.177], [9.558, 0.774, 17.141], [2.142, 5.889, 23.803], [0.395, 3.039, 21.796], [9.145, 8.329, 23.744], [8.327, 9.688, 17.446], [0.574, 9.972, 18.076], [3.763, 2.914, 19.664], [5.65, 0.635, 23.798], [2.016, 7.155, 20.058], [2.432, 1.326, 13.786], [5.819, 10.042, 17.64], [7.572, 3.072, 19.542], [2.058, 1.799, 19.398], [0.393, 5.564, 21.988], [3.893, 7.039, 23.373], [6.714, 8.56, 16.521], [9.146, 9.697, 22.266], [1.752, 3.518, 16.491], [7.383, 9.347, 19.312], [5.617, 3.875, 19.927], [2.2, 5.709, 18.732], [9.18, 4.115, 20.199], [9.143, 5.887, 23.806], [0.395, 1.782, 23.376], [5.647, 9.7, 22.27], [9.303, 1.835, 18.997], [5.645, 5.891, 23.802], [8.337, 2.034, 16.391], [9.236, 9.322, 20.122], [2.196, 4.258, 20.22], [7.398, 0.314, 21.978], [5.645, 3.077, 23.75], [9.146, 3.074, 23.758], [2.144, 9.703, 22.266], [2.142, 8.33, 23.739], [0.394, 8.29, 21.786], [7.396, 7.036, 23.375], [0.394, 0.317, 21.98], [9.145, 4.446, 22.283], [7.405, 3.037, 21.797], [5.642, 8.331, 23.745], [1.342, 8.025, 15.648], [3.896, 8.291, 21.787], [4.366, 1.241, 18.506], [5.462, 5.227, 17.721], [2.205, 9.665, 20.137], [6.983, 0.178, 14.856], [2.396, 0.29, 17.85], [3.53, 4.111, 18.017], [7.4, 8.286, 21.788], [3.894, 5.563, 21.99], [4.161, 6.449, 18.873], [3.899, 0.317, 21.982], [5.645, 4.451, 22.28], [2.147, 3.076, 23.75], [3.241, 8.961, 17.899], [7.334, 4.354, 17.996], [5.551, 6.849, 16.447], [0.394, 7.038, 23.372], [0.887, 1.808, 17.068], [3.838, 8.286, 19.657], [9.144, 0.63, 23.796], [3.177, 2.412, 15.855], [7.397, 5.563, 21.989], [2.142, 4.45, 22.279], [3.897, 3.039, 21.793], [3.287, 1.233, 15.092], [2.683, 0.092, 15.805], [9.118, 6.965, 13.284], [0.745, 4.285, 18.156], [0.684, 7.182, 17.904], [2.195, 6.012, 16.57], [7.56, 3.824, 15.83], [1.353, 9.759, 14.182], [6.698, 1.164, 19.097], [8.141, 8.441, 14.698], [0.348, 3.819, 15.147], [0.317, 5.369, 13.321], [5.621, 0.676, 18.371], [5.533, 4.252, 16.073], [7.0, 7.697, 18.377], [1.301, 7.141, 16.668], [10.221, 4.751, 14.442], [9.779, 0.004, 15.011], [3.638, 7.396, 15.207], [4.628, 1.055, 14.644]]}, "structure_after_r2SCAN": {"cell_angstrom": [10.5, 10.5, 29.0], "elements": "O O O O O Si Si O Si Si Si Si O O O O O O Si O O O Si O Si Si O Si Si O O O O O O Si O O O O Si O O O O Si Si Si O O O Si Si Si O O O O O O O Si O O O Si O O Si Si O O Hf Hf O Hf Hf O Hf O O O O O Hf O O O O Hf O O Hf Hf Hf Hf Hf O Hf O O Hf Hf O O O O O O O O Hf O O Hf O Hf O O O O O Hf O O Hf O O O O O Hf O O O O Hf O Hf O O O Hf O B O Y O O O Y Y O O O O B O O B B O Y O", "tags": "11100010101011010011110001001100010111001110101101010011110111000111000021212112221112111112212111112221211122222222222121111112212221112112122211111111111111111111", "positions_angstrom": [[7.82, 0.615, 10.105], [1.531, 8.109, 10.085], [0.17, 8.517, 12.458], [3.056, 2.138, 5.316], [9.836, 2.84, 7.609], [6.588, 8.017, 8.566], [0.151, 8.224, 10.872], [6.633, 6.939, 7.362], [2.967, 8.283, 9.408], [5.746, 5.693, 6.874], [5.597, 3.186, 11.386], [9.728, 3.36, 6.055], [9.729, 9.323, 10.19], [5.738, 4.806, 11.403], [7.892, 8.933, 8.411], [9.439, 2.037, 11.781], [4.562, 0.267, 6.484], [6.863, 2.815, 7.549], [6.252, 6.395, 11.412], [1.583, 2.533, 11.726], [6.862, 2.291, 11.995], [6.415, 7.175, 9.954], [1.737, 2.535, 6.15], [1.404, 1.349, 7.226], [3.181, 6.99, 6.729], [0.496, 5.466, 10.195], [0.522, 5.616, 8.558], [4.098, 9.515, 7.35], [8.386, 10.127, 14.11], [5.515, 9.933, 12.425], [2.936, 9.624, 8.502], [5.341, 8.984, 8.24], [10.031, 4.957, 6.18], [10.256, 4.067, 10.486], [1.696, 6.51, 6.328], [0.194, 2.594, 10.95], [4.007, 8.589, 10.573], [3.19, 9.041, 13.085], [3.284, 7.019, 8.364], [5.412, 4.876, 8.235], [5.598, 10.383, 14.003], [0.516, 1.639, 9.703], [2.869, 6.566, 13.477], [1.871, 3.975, 6.919], [4.235, 2.666, 12.102], [6.883, 3.196, 5.954], [2.011, 5.43, 12.878], [2.779, 2.612, 12.79], [3.531, 8.483, 6.228], [2.567, 4.019, 13.572], [0.426, 2.668, 5.194], [4.433, 8.696, 12.122], [5.512, 3.273, 8.349], [0.095, 1.511, 8.182], [10.061, 6.693, 10.758], [7.67, 6.358, 12.111], [1.818, 5.426, 11.21], [8.947, 5.135, 14.594], [6.562, 4.777, 5.825], [5.391, 9.019, 14.839], [8.348, 10.407, 12.513], [8.69, 10.058, 9.217], [9.449, 0.382, 8.084], [4.343, 6.039, 6.149], [8.344, 2.953, 5.347], [8.044, 1.218, 11.592], [5.506, 2.74, 9.843], [5.238, 7.286, 12.324], [0.892, 5.282, 7.02], [4.426, 1.811, 6.107], [4.299, 2.592, 7.53], [5.72, 2.302, 5.259], [7.5, 1.584, 22.962], [0.47, 2.826, 19.298], [2.247, 0.44, 23.381], [0.655, 8.394, 19.174], [3.999, 1.59, 22.961], [5.576, 9.144, 19.805], [9.592, 0.557, 17.058], [2.244, 5.694, 23.389], [0.496, 2.844, 21.383], [9.247, 8.134, 23.33], [8.388, 9.446, 17.157], [0.666, 9.831, 17.744], [3.894, 2.787, 19.222], [5.752, 0.44, 23.384], [2.102, 6.973, 19.64], [2.388, 1.432, 13.847], [5.892, 9.804, 17.367], [7.743, 2.837, 18.876], [2.158, 1.676, 18.935], [0.494, 5.369, 21.574], [3.995, 6.844, 22.959], [6.777, 8.376, 16.25], [9.248, 9.501, 21.852], [1.752, 3.206, 16.087], [7.454, 9.038, 19.05], [5.76, 3.602, 19.408], [2.27, 5.551, 18.28], [9.257, 3.93, 19.713], [9.245, 5.692, 23.392], [0.496, 1.587, 22.962], [5.748, 9.505, 21.856], [9.576, 1.476, 18.92], [5.747, 5.696, 23.388], [8.226, 2.042, 16.928], [9.337, 9.118, 19.742], [2.285, 4.104, 19.797], [7.499, 0.119, 21.564], [5.746, 2.882, 23.336], [9.248, 2.878, 23.344], [2.246, 9.508, 21.853], [2.244, 8.135, 23.325], [0.496, 8.095, 21.372], [7.498, 6.841, 22.961], [0.496, 0.122, 21.566], [9.246, 4.251, 21.869], [7.506, 2.842, 21.383], [5.743, 8.136, 23.331], [1.046, 7.977, 15.333], [3.998, 8.096, 21.373], [4.499, 0.978, 18.331], [5.544, 5.126, 17.266], [2.324, 9.487, 19.707], [7.058, 0.466, 14.545], [2.508, 0.181, 17.504], [3.609, 4.0, 17.566], [7.502, 8.091, 21.374], [3.996, 5.368, 21.576], [4.229, 6.274, 18.486], [4.0, 0.122, 21.568], [5.747, 4.256, 21.866], [2.249, 2.881, 23.336], [3.274, 8.726, 17.451], [7.419, 4.404, 17.555], [5.487, 6.787, 16.056], [0.495, 6.843, 22.958], [0.839, 1.551, 16.607], [3.902, 8.092, 19.254], [9.246, 0.435, 23.382], [3.252, 1.856, 16.136], [7.499, 5.368, 21.575], [2.244, 4.254, 21.865], [3.999, 2.844, 21.379], [3.353, 0.991, 14.988], [2.836, -0.311, 15.447], [9.178, 6.964, 13.3], [0.877, 4.047, 17.674], [0.571, 7.022, 17.578], [2.171, 6.06, 16.205], [7.634, 3.514, 15.529], [1.269, 9.77, 13.972], [6.842, 0.828, 18.887], [8.128, 8.548, 14.489], [0.17, 3.519, 14.86], [0.418, 5.445, 13.411], [5.742, 0.403, 18.184], [5.675, 4.089, 15.63], [7.043, 7.419, 18.048], [1.171, 7.062, 16.33], [10.197, 4.648, 14.333], [9.729, 0.138, 14.834], [3.58, 7.747, 15.185], [4.64, 1.061, 14.416]]}, "run_times": ["melt and quench of 2 cells with the learned potential PET-MAD, 64 runs (164 atoms): 2,114 to 5,485 s each on 4 vCPUs (AMD EPYC, Intel Xeon).", "r²SCAN relaxation, 128 runs (164 atoms): 118 to 1,173 s each on 16 vCPUs (AMD EPYC, Intel Xeon).", "HSE06 single point, 4 runs (164 atoms): 602 to 1,145 s each on 16 vCPUs (Intel Xeon)."]}